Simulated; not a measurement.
{"formula": "MnScSe3", "space_group": "R-3", "property": "magnetic ground state among collinear orders", "method": {"name": "r²SCAN", "program": "dft", "known_error": "On metals of V to Ni other than oxides and halides in our tests, it told rightly whether a magnet has a net moment or is an antiferromagnet in 82 of 96, made strong magnets' net moments 14% too large on average, and gave moments to 13 of 22 that have no magnetic order. Its competing phases and elements may have used any of our builds. Put on one zero, their energies agreed within 0.13 meV per atom in nine of ten, but about one magnetic run in fifty ended in another state."}, "notes": ["The moments are spins alone, and a site's is that within a sphere whose radius is about 0.4 of its atom's shortest bond.", "The polarisation is averaged over about 0.1 eV.", "Without a U, r²SCAN can turn an insulating sulfide or selenide with moments into a metal, as r²SCAN did GaV₄S₈ in our tests, though most such metals had no gap in HSE06 either.", "r²SCAN can give a metal moments that are too large, or that the real one lacks, and can choose the wrong order."], "caution": "Some of these results are doubtful; see the notes after them.", "structure": {"cell": {"a": 6.615, "c": 17.918}, "sites": [["Mn", "6c", 0, 0, 0.1579], ["Sc", "6c", 0, 0, 0.3442], ["Se", "18f", 0.0146, 0.3583, 0.419]], "relaxed_in": "r²SCAN", "starting_structure": "a calculated one from the Alexandria database"}, "values": {"magnetic_order": "ferromagnetic", "kind_of_order_is_decided_in_this_method": true, "net_moment_μB_per_formula_unit": 4.0, "magnetisation_T": 0.41, "site_moments_μB": {"Mn": 3.96, "Sc": 0.1, "Se": -0.09}, "spin_polarisation_at_fermi_level_percent": 100, "whole_band_gap_of_the_insulating_spin_eV": 1.37, "list_of_orders": [{"order": "parallel spins", "energy_meV_per_magnetic_atom": 0}, {"order": "spins opposed in none of the Mn–Mn pairs at 3.83 Å and half at 5.66 Å", "energy_meV_per_magnetic_atom": 39}, {"order": "spins opposed in 1/3 of the Mn–Mn pairs at 3.83 Å and all at 5.66 Å", "energy_meV_per_magnetic_atom": 55}, {"order": "spins opposed in none of the Mn–Mn pairs at 3.83 Å and all at 5.66 Å", "energy_meV_per_magnetic_atom": 79}, {"order": "spins opposed in all of the Mn–Mn pairs at 3.83 Å and none at 5.66 Å", "energy_meV_per_magnetic_atom": 96}]}, "ground_state": {"method": "r²SCAN", "program": "dft", "energy_above_hull_meV_per_atom": 96}, "notes_on_the_results": {"notes": ["By their coarse meshes of k-points, the list's energies can be several meV off.", "This is the lowest state found from nine collinear starts. The list's distances and energies, per Mn, are from rougher runs with fewer k-points, on the structure relaxed from parallel spins. With the two compared states relaxed and with the full k-points, the best other state of short period (spins opposed in 1/3 of the pairs at 3.83 Å and all at 5.66 Å) lies 49 meV per Mn higher. An order that turns over less often, as with two layers up and two down, or unevenly, as with one spin in four, lies closer to parallel spins, at +39 meV per Mn in the rougher runs, but isn't counted as the best other state. The list leaves out further states, from +83 up.", "The Mn ions lie on a symmetry axis and, by a rough count from the net moment, may have their d level partly filled, and no run started from a Jahn–Teller distortion that alternates from ion to ion. So r²SCAN could have missed a gap that needs such a distortion, or an order of the orbitals or charges.", "It is a half-metal, with its gap in the minority spin."]}}